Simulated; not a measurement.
{"formula": "CsLuS2", "space_group": "P6_3/mmc", "property": "band gap under pressure", "method": {"name": "r²SCAN+rVV10, from cells of slightly less and more volume with the shape and atoms relaxed, at 0 K", "program": "dft", "known_error": "In our tests of r²SCAN on nine mostly stiff crystals without moments, the gap's dE/d ln V was on average 1.0 eV from the measured one and its dE/dP 7 meV per GPa, though a soft crystal's error per GPa can be many times that."}, "notes": ["The remaining notes are on the crystal's structure and ground state.", "The gap in r²SCAN+rVV10 is typically 20 to 30% too narrow, by our tests."], "caution": "Some of these results are doubtful; see the notes after them.", "structure": {"cell": {"a": 3.97, "c": 15.961}, "sites": [["Cs", "2c", "1/3", "2/3", 0.25], ["Lu", "2a", 0, 0, 0], ["S", "4f", "1/3", "2/3", 0.5902]], "relaxed_in": "r²SCAN+rVV10", "starting_structure": "a calculated one from the Materials Project"}, "values": {"gap_slope_with_pressure_meV_per_GPa": -46.8, "gap_slope_with_log_volume_eV": 2.33, "least_direct_gap_slope_with_log_volume_eV": null, "hydrostatic_bulk_modulus_GPa": 49.9}, "ground_state": {"method": "r²SCAN+rVV10", "program": "dft", "energy_above_hull_meV_per_atom": 0, "band_gap_eV": 2.42, "magnetic_order": "none"}, "notes_on_the_results": {"notes": ["With 2% less and more volume (steps of 0.02 in ln V), and the shape and atoms relaxed, the pressure changes by +1.04 and −0.95 GPa, which is a bulk modulus of 49.9 GPa. Each 1% of volume changes a by 0.35% and c by 0.30%.", "The r²SCAN+rVV10 gap changes by −48 meV when squeezed and by +45 meV when stretched, so dE/d ln V is 2.33 eV and dE/dP is −46.8 meV per GPa.", "The least direct gap changes by −46 meV when squeezed and by +24 meV when stretched. Those make no single slope. The squeezed side alone gives a dE/d ln V of 2.32 eV and the stretched side 1.19, and neither counts as a result."]}, "run_times": {"this_property": ["r²SCAN+rVV10 relaxation in a fixed cell, 5 runs (8 atoms, 300 k-points): from 6 s (1 step) to 10 s (3 steps) on 16 vCPUs (AMD EPYC), summing to 39 s.", "r²SCAN+rVV10 single point with band energies, 3 runs (8 atoms, 72 k-points, bands at 24 k-points): 7 s each on 4 vCPUs (AMD EPYC), summing to 21 s.", "Together these used 12 vCPU-minutes."]}}